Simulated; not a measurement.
{"formula": "BaMg2BiSb", "space_group": "P3m1", "property": "infrared spectrum", "method": {"name": "r²SCAN+rVV10, from the harmonic vibrations at Γ and the Born charges, with the response to a field in r²SCAN", "program": "dft", "known_error": "In our tests of r²SCAN on 200 measured infrared and Raman lines of 41 crystals, half of the frequencies were within 1.6% and nine in ten within 7%, soft ones worst, but no intensity was compared with a measurement."}, "notes": ["By symmetry, the optical modes are 4A1 + 4E, seen in both Raman and infrared spectra.", "Only a few kinds of bond are examined in naming a mode's motion, so it may also stretch others.", "The lines are at their harmonic, transverse frequencies. Stability away from Γ wasn't calculated. Intensities are areas, averaged over directions and for a mole of the formula as it's written. A relative one has the largest as 100. Brackets give the direction of the field that is absorbed. Only the main shares of the kinetic energy are given.", "The values leave out spin–orbit coupling.", "The remaining notes are on the crystal's structure and ground state.", "Without spin–orbit coupling, the gap in r²SCAN+rVV10 of a compound of Pb, Bi or Po can be far wider than the real one, as it is in PbTe and Bi₂Te₃.", "With spin–orbit coupling a gap in r²SCAN+rVV10 is usually too narrow, so it needn't be nearer the real one than the gap without."], "values": {"infrared_active_lines": 8, "strongest_line_cm-1": 202, "its_intensity_km_per_mol": 722, "total_intensity_km_per_mol": 1239, "highest_polar_longitudinal_frequency_cm-1": 256, "lines": [{"frequency_cm-1": 62, "symmetry": "E (⊥ c)", "relative_intensity": 0, "raman_active": true, "kinetic_energy": "Bi 48%, Sb 37%"}, {"frequency_cm-1": 84, "symmetry": "E (⊥ c)", "relative_intensity": 13, "raman_active": true, "kinetic_energy": "Ba 67%, Sb 25%"}, {"frequency_cm-1": 97, "symmetry": "A1 (∥ c)", "relative_intensity": 14, "raman_active": true, "kinetic_energy": "Bi 49%, Ba 48%"}, {"frequency_cm-1": 111, "symmetry": "A1 (∥ c)", "relative_intensity": 12, "raman_active": true, "kinetic_energy": "Sb 68%, Ba 22%"}, {"frequency_cm-1": 202, "symmetry": "E (⊥ c)", "relative_intensity": 100, "raman_active": true, "kinetic_energy": "Mg 86%", "motion": "stretches Mg–Bi and Mg–Sb"}, {"frequency_cm-1": 213, "symmetry": "A1 (∥ c)", "relative_intensity": 0, "raman_active": true, "kinetic_energy": "Mg 98%", "motion": "stretches Mg–Bi and Mg–Sb"}, {"frequency_cm-1": 219, "symmetry": "E (⊥ c)", "relative_intensity": 1, "raman_active": true, "kinetic_energy": "Mg 91%", "motion": "stretches Mg–Sb and Mg–Bi"}, {"frequency_cm-1": 241, "symmetry": "A1 (∥ c)", "relative_intensity": 30, "raman_active": true, "kinetic_energy": "Mg 90%", "motion": "stretches Mg–Sb and Mg–Bi"}]}, "structure": {"cell": {"a": 4.817, "c": 8.196}, "sites": [["Ba", "1a", 0, 0, 0], ["Mg", "1b", "1/3", "2/3", 0.3712], ["Mg", "1c", "2/3", "1/3", 0.6168], ["Bi", "1b", "1/3", "2/3", 0.7319], ["Sb", "1c", "2/3", "1/3", 0.2647]], "relaxed_in": "r²SCAN+rVV10", "starting_structure": "a calculated one from the Open Quantum Materials Database"}, "ground_state": {"method": "r²SCAN+rVV10", "program": "dft", "energy_above_hull_meV_per_atom": 2, "magnetic_order": "none"}, "notes_on_the_results": {"notes": ["The Born charges, as means over directions and each element's atoms, are 2.64 for Ba, 1.73 for Mg, −2.92 for Bi and −3.18 for Sb."]}, "run_times": {"this_property": ["r²SCAN+rVV10 finite-difference Γ-point phonons with their ground state (5 atoms, 196 k-points): 24 s on 16 vCPUs (AMD EPYC).", "r²SCAN DFPT permittivity and Born charges with their ground state (5 atoms, 196 k-points, 405-point k-mesh for the density and further k-points of its own for the field's response): 33 s on 16 vCPUs (AMD EPYC).", "Together these used 15 vCPU-minutes."]}}